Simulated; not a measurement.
{"formula": "GaAl3P4", "space_group": "P-43m", "property": "a dopant's or impurity's charge states, levels and formation energy", "of": {"defect": "Ru on Al's site"}, "series": ["Guests on Al's site in GaAl3P4 (P-43m)", "Ru on Al's site in different crystals"], "results": {"r²SCAN": {"method": {"name": "r²SCAN supercell at one k-point, searched from several starting structures in PBEsol, corrected for its size, and set against HSE06's band edges, with the energies of the states that are stable or nearly so from a larger supercell of 96 atoms", "program": "VASP 6.6.1 for the supercells and the alignment of the band edges, and our DFT code for the host's permittivities, gap in HSE06 and competing phases, with our own scripts for the search, the relaxations and the size correction", "known_error": "As it's run here, against 33 measured levels of 4d and 5d metals on a site (21 in Si or Ge), this method was 0.18 eV off on average, or 14% of the gap (35% at worst), and mostly too high, where guessing mid-gap is 26% off. Any that it didn't find in the gap (5) count as at its edge. That passed our mark. The tests of the method as it's run here weren't blind: the calculation, and our rules for which values count, were refined after results on those cases had been seen, though nothing was fitted to them. Formation energies were checked only for 8 interstitial 3d metals in Si, and were 0.43 eV (16%) from measured ones on average, and mostly too low.", "formation_energies": "They are VASP's, all lowered by 0.04 eV, which is our DFT code's difference from it on single points at a charge of +1, each with its own elements. That is because VASP's PAW files here are lighter."}, "values": {"host_band_gap_in_HSE06_eV": 2.31, "stable_charges": [1, 0, -1, -2], "transition_levels": [{"charges": "+1/0", "above_valence_band_eV": 1.16, "below_conduction_band_eV": 1.14}, {"charges": "0/-1", "above_valence_band_eV": 1.83, "below_conduction_band_eV": 0.47}, {"charges": "-1/-2", "above_valence_band_eV": 2.29, "below_conduction_band_eV": 0.02}], "formation_energy_with_fermi_level_at_valence_band_top_eV": {"+1": 1.34, "0": 2.5, "-1": 4.34, "-2": 6.62, "-3": 9.81}, "formation_energy_with_fermi_level_in_mid_gap_eV": 2.49, "growth_for_these_energies": {"favours_the_defect": "most", "chemical_potentials_from_elements_at_0_K_eV": {"Ru": -0.7, "Al": -0.81}, "in_equilibrium_with": ["solid RuP₂ from the Materials Project", "solid AlP from the Materials Project", "solid Ru₂Al₃ from the Materials Project"]}, "unpaired_electrons": {"+1": 0, "0": 1, "-1": null, "-2": 3}, "capture_of_a_carrier": {"charge_before": 0, "captures": "hole", "zero_phonon_line_eV": 1.16, "relaxation_energy_eV": 0.2, "mean_phonon_energy_meV": 37, "huang_rhys_factor": 5.5, "classical_barrier_to_nonradiative_capture_eV": 1.14, "emission_peak_if_radiative_eV": 0.96, "emission_width_at_300_K_eV": 0.26}}, "bader_charges": {"method": "Bader's partition of r²SCAN's density in our DFT code, on VASP's structures and spins, in units of e. They are usually much smaller than formal charges.", "by_the_cell's_charge": {"+1": {"guest": 0.24, "atom_that_it_replaces": 2.21, "nearest_neighbours": [{"element": "P", "count": 4, "mean_charge": -1.25, "in_the_perfect_crystal": -1.89}]}, "0": {"guest": 0.22, "atom_that_it_replaces": 2.21, "nearest_neighbours": [{"element": "P", "count": 4, "mean_charge": -1.36, "in_the_perfect_crystal": -1.89}]}, "−1": {"guest": 0.18, "atom_that_it_replaces": 2.21, "nearest_neighbours": [{"element": "P", "count": 4, "mean_charge": -1.47, "in_the_perfect_crystal": -1.89}]}, "−2": {"guest": 0.11, "atom_that_it_replaces": 2.21, "nearest_neighbours": [{"element": "P", "count": 4, "mean_charge": -1.56, "in_the_perfect_crystal": -1.89}]}}}, "second_code": {"method": "Our DFT code repeated the stable states in r²SCAN as single points on VASP's structures and spins, with its own PAW files and its own energies of the elements. It then searched each for a lower electronic state, with the spin free and the atoms held. The structures, the band edges, any change in a larger supercell and any hydrogen-like estimate are taken from the first calculation, so those aren't checked.", "levels_above_valence_band": {"(+1/0)": {"VASP_eV": 1.16, "dft_eV": 1.17, "difference_as_percent_of_the_gap": 0.1}, "(0/−1)": {"VASP_eV": 1.83, "dft_eV": 1.83, "difference_as_percent_of_the_gap": -0.4}, "(−1/−2)": {"VASP_eV": 2.29, "dft_eV": 2.28, "difference_as_percent_of_the_gap": -0.4}}, "formation_energy_from_the_elements_in_mid_gap": {"VASP_eV": 2.64, "dft_eV": 2.6, "difference_as_percent": -1.3}, "search_by_charge": {"+1": "It found no state more than 0.05 eV lower.", "0": "It found no state more than 0.05 eV lower.", "−1": "It found no state more than 0.05 eV lower.", "−2": "It found no state more than 0.05 eV lower."}}, "g0w0": {"method": "Our DFT code ran G₀W₀ from r²SCAN, without spin–orbit coupling, on the host's own cell, with a k-mesh of 3×3×3, and on the defect's closed shells, with the supercell's 48 sites and one k-point. A closed shell's quasiparticle gives the level with the atoms held, and our own code corrects that for the cell's size, taking its charge as a point. VASP's energy of the relaxation that follows is added where an electron leaves, and subtracted where one arrives. A level that takes several electrons at once is the mean of its steps. These levels weren't converged in the cell's size or checked against measurements, and a d or f level can depend strongly on the functional from which G₀W₀ starts.", "host's_gap_eV": 2.62, "levels": {"(+1/0)": {"r²SCAN's_level_as_percent_of_HSE06's_gap": 50, "G₀W₀'s_level_above_its_valence_band_eV": 1.27, "as_percent_of_its_gap": 49, "steps": [{"from_charge": 1, "to_charge": 0, "G₀W₀'s_level_with_the_atoms_held_eV": 1.44, "r²SCAN's_relaxation_energy_eV": 0.2, "change_in_a_larger_supercell_eV": 0.03}]}}}}, "HSE06": {"method": {"name": "HSE06 supercell at one k-point, with the atoms relaxed from where r²SCAN left them after a search in PBEsol, and corrected for its size, with r²SCAN's changes of energy in a larger supercell of 96 atoms", "program": "Our DFT code, after the semilocal runs in VASP 6.6.1, with our own scripts for the search, the relaxations and the size correction", "known_error": "As it's run here, against 33 measured levels of 4d and 5d metals on a site (21 in Si or Ge), this method was 0.12 eV off on average, or 10% of the gap (32% at worst), and mostly too high, where guessing mid-gap is 26% off. Any that it didn't find in the gap (6) count as at its edge. That passed our mark. The tests of the method as it's run here weren't blind: the calculation, and our rules for which values count, were refined after results on those cases had been seen, though nothing was fitted to them."}, "values": {"host_band_gap_eV": 2.31, "stable_charges": [1, 0, -1, -2], "transition_levels": [{"charges": "+1/0", "above_valence_band_eV": 1.05, "below_conduction_band_eV": 1.26}, {"charges": "0/-1", "above_valence_band_eV": 1.73, "below_conduction_band_eV": 0.57}, {"charges": "-1/-2", "above_valence_band_eV": 2.23, "below_conduction_band_eV": 0.08}], "capture_of_a_carrier": {"charge_before": 1, "captures": "electron", "zero_phonon_line_eV": 1.26, "relaxation_energy_eV": 0.22, "mean_phonon_energy_meV": 37, "huang_rhys_factor": 6.0, "classical_barrier_to_nonradiative_capture_eV": 1.2, "emission_peak_if_radiative_eV": 1.04, "emission_width_at_300_K_eV": 0.27}}}, "DD-RSH-CAM": {"method": {"name": "DD-RSH-CAM supercell at one k-point, with the atoms relaxed from where r²SCAN left them after a search in PBEsol, and corrected for its size, with r²SCAN's changes of energy in a larger supercell of 96 atoms", "program": "Our DFT code, after the semilocal runs in VASP 6.6.1, with our own scripts for the search, the relaxations and the size correction", "known_error": "As it's run here, against 31 measured levels of 4d and 5d metals on a site (21 in Si or Ge), this method was 0.17 eV off on average, or 13% of the gap (32% at worst), and mostly too high, where guessing mid-gap is 25% off. Any that it didn't find in the gap (6) count as at its edge. That passed our mark. It gave no value for 2 more. The tests of the method as it's run here weren't blind: the calculation, and our rules for which values count, were refined after results on those cases had been seen, though nothing was fitted to them."}, "values": {"host_band_gap_eV": 2.46, "stable_charges": [1, 0, -1, -2], "transition_levels": [{"charges": "+1/0", "above_valence_band_eV": 1.1, "below_conduction_band_eV": 1.36}, {"charges": "0/-1", "above_valence_band_eV": 1.77, "below_conduction_band_eV": 0.69}, {"charges": "-1/-2", "above_valence_band_eV": 2.25, "below_conduction_band_eV": 0.21}], "capture_of_a_carrier": {"charge_before": 1, "captures": "electron", "zero_phonon_line_eV": 1.36, "relaxation_energy_eV": 0.24, "mean_phonon_energy_meV": 37, "huang_rhys_factor": 6.6, "classical_barrier_to_nonradiative_capture_eV": 1.27, "emission_peak_if_radiative_eV": 1.12, "emission_width_at_300_K_eV": 0.29}}}}, "formation_energy_from_the_elements_in_mid_gap": {"about": "The guest comes from its element at 0 K, and any atom that it replaces returns to its own, so no compound limits their chemical potentials. The Fermi level is in the middle of HSE06's gap, and each method has its own lowest charge there. The elements have r²SCAN's structures and magnetic orders in each method, but for weak moments and moves worth under 0.05 eV, and any change that r²SCAN found in a larger supercell is added in each. Unless it's noted otherwise, the r²SCAN and rev-vdW-DF2 values are VASP's, shifted by our DFT code's difference from it on single points in r²SCAN. The HSE06 value comes from the same code and supercells as its levels, with no dispersion forces. The rev-vdW-DF2 value comes from single points in VASP on r²SCAN's structures and spins, at each charge within 0.5 eV of the lowest in r²SCAN. HSE06's and rev-vdW-DF2's formation energies haven't been checked against measurements. The charge in mid-gap is +1 in r²SCAN, 0 in HSE06, +1 in rev-vdW-DF2. HSE06's value rests on elemental Ru, and a hybrid is poorly suited to a metal with partly filled d bands.", "r²SCAN": {"program": "VASP, shifted towards our DFT code", "charge": 1, "energy_eV": 2.6}, "HSE06": {"program": "our DFT code", "charge": 0, "energy_eV": 2.4, "by_charge_with_fermi_level_at_valence_band_top_eV": {"+1": 1.35, "0": 2.4, "−1": 4.13, "−2": 6.36}}, "rev-vdW-DF2": {"program": "VASP, shifted towards our DFT code", "charge": 1, "energy_eV": 2.71}, "agreement": {"on_the_sign": "they agree", "spread_eV": 0.31, "spread_as_percent_of_the_mean_size": 12}}, "explaining_quantities": {"about": "These are for the first supercell, and the charges that came out stable, except those whose energy is only an estimate. Each functional relaxes from the last one's structure, and stops once it's predicted to gain under 8 meV more (16 in r²SCAN, after its first step), so distances may be a few hundredths of an Å off its own minimum, or still the last one's. One k-point can split bonds that should be equal, by as much as 6% for a soft centre in a narrow gap, and so a splitting of that size doesn't show a real distortion. A guest's move off its site may be false too. Orbitals are Kohn–Sham ones at the supercell's one k-point, which misses the band edges, and count from that functional's own valence-band top with no correction for the cell's charge, so they aren't transition levels. The nearest atoms needn't all be bonded.", "host_band_edges_on_r²SCAN's_structure_with_the_mean_potentials_aligned": {"r²SCAN": {"valence_band_top_eV": 0.0, "conduction_band_bottom_eV": 1.94}, "HSE06": {"valence_band_top_eV": -0.29, "conduction_band_bottom_eV": 2.02}}, "host_static_permittivity_in_r²SCAN_principal_values": [10.0, 10.0, 10.0], "r²SCAN": {"moments_and_shares": "within VASP's atomic spheres", "nearest_atoms_of_the_replaced_atom_Å": {"P": [2.37, 2.37, 2.37, 2.37]}, "by_charge": {"+1": {"nearest_atoms_Å": {"P": [2.29, 2.29, 2.29, 2.3]}, "guest_off_its_site_Å": 0.01, "largest_move_of_a_host_atom_Å": 0.08, "the_cell's_moment_μB": 0, "highest_filled_orbital": {"eV": -0.2, "percent_on_the_guest": 58}, "lowest_empty_orbital": {"eV": 1.09, "percent_on_the_guest": 60}}, "0": {"nearest_atoms_Å": {"P": [2.3, 2.3, 2.31, 2.31]}, "guest_off_its_site_Å": 0.07, "largest_move_of_a_host_atom_Å": 0.12, "the_cell's_moment_μB": 1, "moment_on_the_guest_μB": 0.5, "highest_filled_orbital": {"eV": 0.91, "percent_on_the_guest": 59}, "lowest_empty_orbital": {"eV": 1.49, "percent_on_the_guest": 62}}, "-1": {"is_settled": false, "nearest_atoms_Å": {"P": [2.32, 2.32, 2.32, 2.32]}, "guest_off_its_site_Å": 0.0, "largest_move_of_a_host_atom_Å": 0.09, "the_cell's_moment_μB": 2, "moment_on_the_guest_μB": 1.05, "highest_filled_orbital": {"eV": 1.29, "percent_on_the_guest": 61}, "lowest_empty_orbital": {"eV": 1.72, "percent_on_the_guest": 61}}, "-2": {"nearest_atoms_Å": {"P": [2.34, 2.34, 2.34, 2.34]}, "guest_off_its_site_Å": 0.01, "largest_move_of_a_host_atom_Å": 0.06, "the_cell's_moment_μB": 3, "moment_on_the_guest_μB": 1.56, "highest_filled_orbital": {"eV": 1.53, "percent_on_the_guest": 61}, "lowest_empty_orbital": {"eV": 2.3, "percent_on_the_guest": 57}}}}, "HSE06": {"moments_and_shares": "Hirshfeld's and Voronoi's, in our DFT code", "nearest_atoms_of_the_replaced_atom_Å": {"P": [2.37, 2.37, 2.37, 2.37]}, "by_charge": {"+1": {"nearest_atoms_Å": {"P": [2.27, 2.27, 2.28, 2.28]}, "guest_off_its_site_Å": 0.02, "largest_move_of_a_host_atom_Å": 0.11, "the_cell's_moment_μB": 0, "highest_filled_orbital": {"eV": -0.4, "percent_on_the_guest": 22}, "lowest_empty_orbital": {"eV": 1.57, "percent_on_the_guest": 34}}, "0": {"nearest_atoms_Å": {"P": [2.29, 2.29, 2.3, 2.31]}, "guest_off_its_site_Å": 0.09, "largest_move_of_a_host_atom_Å": 0.14, "the_cell's_moment_μB": 1, "moment_on_the_guest_μB": 0.54, "highest_filled_orbital": {"eV": 0.75, "percent_on_the_guest": 31}, "lowest_empty_orbital": {"eV": 1.99, "percent_on_the_guest": 36}}, "-1": {"no_atom_moved_in_this_functional": true, "nearest_atoms_Å": {"P": [2.32, 2.32, 2.32, 2.32]}, "guest_off_its_site_Å": 0.0, "largest_move_of_a_host_atom_Å": 0.09, "the_cell's_moment_μB": 2, "moment_on_the_guest_μB": 1.14, "highest_filled_orbital": {"eV": 1.16, "percent_on_the_guest": 34}, "lowest_empty_orbital": {"eV": 2.24, "percent_on_the_guest": 36}}, "-2": {"nearest_atoms_Å": {"P": [2.34, 2.34, 2.34, 2.34]}, "guest_off_its_site_Å": 0.0, "largest_move_of_a_host_atom_Å": 0.06, "the_cell's_moment_μB": 3, "moment_on_the_guest_μB": 1.72, "highest_filled_orbital": {"eV": 1.42, "percent_on_the_guest": 35}, "lowest_empty_orbital": {"eV": 2.8, "percent_on_the_guest": 14}}}}, "DD-RSH-CAM": {"moments_and_shares": "Hirshfeld's and Voronoi's, in our DFT code", "nearest_atoms_of_the_replaced_atom_Å": {"P": [2.37, 2.37, 2.37, 2.37]}, "by_charge": {"+1": {"nearest_atoms_Å": {"P": [2.27, 2.27, 2.27, 2.27]}, "guest_off_its_site_Å": 0.02, "largest_move_of_a_host_atom_Å": 0.11, "the_cell's_moment_μB": 0, "highest_filled_orbital": {"eV": -0.47, "percent_on_the_guest": 11}, "lowest_empty_orbital": {"eV": 1.8, "percent_on_the_guest": 33}}, "0": {"nearest_atoms_Å": {"P": [2.29, 2.29, 2.31, 2.31]}, "guest_off_its_site_Å": 0.09, "largest_move_of_a_host_atom_Å": 0.14, "the_cell's_moment_μB": 1, "moment_on_the_guest_μB": 0.62, "highest_filled_orbital": {"eV": 0.63, "percent_on_the_guest": 28}, "lowest_empty_orbital": {"eV": 2.2, "percent_on_the_guest": 34}}, "-1": {"nearest_atoms_Å": {"P": [2.33, 2.33, 2.33, 2.33]}, "guest_off_its_site_Å": 0.0, "largest_move_of_a_host_atom_Å": 0.1, "the_cell's_moment_μB": 2, "moment_on_the_guest_μB": 1.29, "highest_filled_orbital": {"eV": 1.0, "percent_on_the_guest": 30}, "lowest_empty_orbital": {"eV": 2.42, "percent_on_the_guest": 34}}, "-2": {"nearest_atoms_Å": {"P": [2.36, 2.36, 2.36, 2.36]}, "guest_off_its_site_Å": 0.0, "largest_move_of_a_host_atom_Å": 0.06, "the_cell's_moment_μB": 3, "moment_on_the_guest_μB": 1.92, "highest_filled_orbital": {"eV": 1.29, "percent_on_the_guest": 32}, "lowest_empty_orbital": {"eV": 3.03, "percent_on_the_guest": 7}}}}}, "structure": {"host": {"relaxed_in": "r²SCAN", "relaxed_by": "our DFT code", "cell": {"a": 5.473}, "sites": [["Ga", "1a", 0, 0, 0], ["Al", "3c", 0, 0.5, 0.5], ["P", "4e", 0.2502, 0.2502, 0.2502]], "starting_structure": "an ordered model of a disordered alloy, made by putting other elements into a structure from the Materials Project or the Crystallography Open Database and relaxing it with the learned potential PET-OMat"}, "defect_in_r²SCAN": {"supercell_vectors_Å": [[-5.473, -5.473, 5.473], [-5.473, 5.473, 5.473], [-5.473, 0.0, -10.945]], "the_16_nearest_atoms_from_the_guest_by_charge_Å": {"+1": [["P", 1.32, 1.33, 1.32], ["P", -1.32, 1.32, -1.32], ["P", 1.33, -1.32, -1.32], ["P", -1.33, -1.33, 1.33], ["Al", -2.73, -2.73, -0.04], ["Al", 2.74, -2.73, 0.04], ["Ga", 0.04, -2.74, 2.73], ["Ga", -0.04, -2.73, -2.74], ["Al", 2.74, -0.04, 2.73], ["Al", -2.74, -0.03, -2.74], ["Al", -2.73, 0.03, 2.74], ["Al", 2.74, 2.74, -0.03], ["Al", -2.74, 2.74, 0.03], ["Al", 2.74, 0.04, -2.75], ["Ga", -0.03, 2.74, 2.74], ["Ga", 0.03, 2.74, -2.75]], "0": [["P", 1.33, 1.37, 1.28], ["P", -1.33, 1.38, -1.27], ["P", 1.41, -1.22, -1.36], ["P", -1.41, -1.22, 1.37], ["Ga", -0.01, -2.62, -2.71], ["Ga", 0.01, -2.62, 2.71], ["Al", -2.75, -2.64, 0.01], ["Al", 2.76, -2.64, 0.0], ["Al", -2.74, 0.06, -2.71], ["Al", 2.74, 0.06, 2.71], ["Ga", 0.0, 2.78, -2.7], ["Ga", 0.01, 2.78, 2.7], ["Al", 2.74, 2.8, -0.03], ["Al", -2.74, 2.8, 0.03], ["Al", 2.78, 0.09, -2.76], ["Al", -2.78, 0.1, 2.77]], "-1, not settled": [["P", 1.37, 1.28, 1.37], ["P", 1.38, -1.27, -1.37], ["P", -1.37, 1.28, -1.37], ["P", -1.37, -1.27, 1.37], ["Al", -2.71, -2.68, 0.01], ["Al", -2.71, 2.69, -0.01], ["Al", 2.72, -2.68, -0.01], ["Al", 2.71, 2.69, 0.01], ["Ga", 0.02, 2.69, 2.72], ["Ga", -0.02, 2.68, -2.72], ["Ga", -0.02, -2.69, 2.72], ["Ga", 0.03, -2.69, -2.72], ["Al", -2.75, 0.0, -2.76], ["Al", 2.75, 0.0, 2.76], ["Al", -2.77, -0.01, 2.76], ["Al", 2.77, -0.01, -2.76]], "-2": [["P", -1.35, -1.35, 1.35], ["P", 1.35, -1.35, -1.35], ["P", -1.34, 1.35, -1.35], ["P", 1.35, 1.35, 1.35], ["Al", -2.7, 0.03, -2.72], ["Al", 2.71, 0.04, 2.72], ["Al", -2.7, 2.73, -0.03], ["Al", -2.71, -0.03, 2.72], ["Al", 2.7, 2.73, 0.03], ["Al", 2.71, -0.03, -2.72], ["Al", -2.71, -2.72, 0.03], ["Al", 2.71, -2.72, -0.03], ["Ga", 0.03, 2.72, 2.71], ["Ga", -0.03, 2.72, -2.72], ["Ga", -0.05, -2.73, 2.72], ["Ga", 0.06, -2.73, -2.73]]}}}, "notes": {"on all the methods": ["Charges from +3 to −3 were calculated, in a supercell of 48 atoms whose images lie 9.5 Å apart. There, at one mean-value k-point, away from Γ, VASP relaxed 50 defect structures with PBEsol, and then, with r²SCAN, the best at each charge that the defect held. A relaxation stops, often at its first step in the second functional, once it is predicted to gain under 4 meV more in the first or 8 meV in the second (16 after its first step), and that gain is counted. One that runs out of steps may have up to 50 meV left. The size correction (after Kumagai and Oba) uses a static permittivity of 10.0. Of the structures in PBEsol, 20 began from random distortions, at charges of +2, +1, 0, −1 and −2. Where PBEsol left other forms near the best there, the lowest few were relaxed in r²SCAN too. That stage found no clearly lower state that is counted.", "Only the nearest neighbours are listed, so longer bonds may be left out.", "Every value leaves out spin–orbit coupling, which in r²SCAN narrows the host's gap by 0.02 eV (1%).", "The host was relaxed with its symmetry kept. On a coarser k-mesh that both codes took, VASP's gap with the supercell's PAW files differs from our DFT code's in HSE06 by +0.003 eV (+0.1%), and in DD-RSH-CAM by +0.009 eV (+0.4%).", "DD-RSH-CAM's share of exact exchange comes from the electronic permittivity in r²SCAN, and wasn't made self-consistent. Fitted to the screening in the random-phase approximation on r²SCAN's bands, its inverse range is 1.24 Å⁻¹.", "The search can still miss a lower structure. In 91 settled defects of a random sample, twelve further random starting structures at each charge that they held lowered the least energy at some Fermi level by over 0.1 eV in 11, in r²SCAN's first supercell. The median of those falls was 0.4 eV (17% of the gap), and the largest 1.9 eV. Counting unstable charges too, 27 of 424 states fell by over 0.1 eV. This record's values include no such further random structures.", "To scale any error here, 0.1 eV is 4.3% of this crystal's gap in HSE06. The tests and other runs of ours that the methods' notes cite mostly used earlier builds of the programs."], "on r²SCAN": ["Aligned by the mean electrostatic potential, HSE06's valence-band top lies 0.29 eV below r²SCAN's, and its conduction-band bottom 0.08 eV above r²SCAN's, whose gap is 1.94 eV with the supercell's settings. Unless it is said below, a deep level stays put while those edges move, so its depth changes by that edge's shift.", "With r²SCAN, VASP also relaxed the states that are stable or nearly so in a larger supercell, of 96 atoms whose images lie 13.4 Å apart, and corrected them likewise. That changed their energies by −0.13 eV at +1, −0.10 eV at 0, −0.07 eV at −1 and −0.10 eV at −2. The results include those changes, while the structures and the relaxation that follows a capture are the first cell's. Any other charge takes the change of the nearest one that was repeated. Counting from the valence-band top, the first cell alone gave (+1/0) at 1.13 eV; (0/−1) at 1.80 eV. A still larger cell might move the formation energy by up to as much again, either way.", "At a charge of −1, with two unpaired electrons and 81% of the atoms' spin on one Ru, it has 4 P at 2.32 Å, where Al had 4 P at 2.37 Å. At a charge of −2, with three unpaired electrons and 81% of the atoms' spin on one Ru, it has 4 P at 2.34 Å, where Al had 4 P at 2.37 Å. At a charge of 0, with one unpaired electron and 74% of the atoms' spin on one Ru, it has 4 P at 2.31 Å, where Al had 4 P at 2.37 Å. At a charge of +1, it has 4 P at 2.29 Å, where Al had 4 P at 2.37 Å.", "These energies put the crystal 3 meV per atom above its competing phases of other formulas, which is within the functional's error, so it is taken as level with them, which narrows the chemical potentials' range or fixes them.", "At a charge of 0 the defect can capture a hole from the valence-band top, which frees 1.16 eV. The atoms then move, by 1.8 amu^½ Å in mass-weighted distance, and give 0.20 eV to phonons, so the emission peaks at 0.96 eV. Of that relaxation, 0.05 eV is the correction for the cell's size, mostly for the ions' polarisation beyond it. The motion and its forces are only those within the cell. By the forces that set off that motion, the phonons' mean energy is 37 meV, and so the Huang–Rhys factor is 5.5. That makes the band 0.20 eV wide at half its height in the cold, and 0.26 eV at 300 K. The two states' parabolas cross 1.1 eV up, which is the classical barrier to capture without light. Any error in HSE06's gap passes into these energies. Stiff modes rule the phonons' mean energy, so the Huang–Rhys factor is a lower bound. This isn't the light of a transition within Ru's own d or f shells, which wasn't calculated. In our tests of an earlier version of this method in GaN, emission peaks were 0.15 to 0.9 eV too low, or 4 to 26% of its gap.", "Where Ru has a partly filled d or f shell, its levels are less sure, since r²SCAN misplaces such a shell. The spin isn't settled, since in the first supercell, with no unpaired electrons the charge of −1 lies only about 0.10 eV higher than with two. That near the conduction-band bottom, and at so high a charge, (−1/−2) may not lie in the gap at all, given the error of the correction for the cell's size.", "With the Fermi level at the valence-band top, the formation energy is 2.34 eV at a charge of +3. By these runs that charge is never stable, and in a larger cell the defect may not keep it.", "At a charge of −3, where it isn't stable, the last carriers may be the band's own, which only so small a cell holds near the defect. The size correction reaches 1.5 eV in the first supercell, so the energy at a charge of −3 is less sure. The level (−1/−2) lies inside r²SCAN's own conduction band, and would leave the gap if it moved with that edge to HSE06's.", "The chemical potentials rest on energies at 0 K in r²SCAN, by our DFT code, of the elements, the host and any competing phases, each relaxed within its symmetry and searched for lower magnetic states in small cells. Those phases were picked from lists of known and predicted crystals by earlier calculations and learned potentials' estimates, so one may have been missed. Unmeasured cells that seem to be only the host with a little of the guest weren't counted."], "on HSE06": ["Our DFT code then relaxed the perfect cell and nine of the defect's structures in HSE06, on the same lattice. The perfect cell's atoms hardly moved. The valence-band top and the gap of 2.31 eV are HSE06's by our DFT code for the crystal's own cell, whose atoms were relaxed likewise, but on a k-mesh and with its symmetry kept. That hardly changed the gap.", "At each structure's end our DFT code searched for a lower electronic state, with the net spin free. The atoms were held in that search, so it can miss a state that is lower only once they have moved. For the states that count it found none more than 0.03 eV lower.", "With r²SCAN, VASP also relaxed the states that are stable or nearly so in a larger supercell, of 96 atoms whose images lie 13.4 Å apart, and corrected them likewise. That changed their energies by −0.13 eV at +1, −0.10 eV at 0, −0.07 eV at −1 and −0.10 eV at −2. HSE06 wasn't run in that cell, and its energies at those charges are given the same changes. Any other charge takes the change of the nearest one that was repeated.", "As the Fermi level rises through the gap, the defect's charge goes from +1 to 0, then −1, then −2. (+1/0) lies 1.05 eV above the valence-band top and 1.26 eV below the conduction-band bottom. (0/−1) lies 1.73 eV above the valence-band top and 0.57 eV below the conduction-band bottom. (−1/−2) lies 2.23 eV above the valence-band top and 0.08 eV below the conduction-band bottom.", "Counting from the valence-band top, the study from r²SCAN's energies, in the same gap, has (+1/0) at 1.16 eV; (0/−1) at 1.83 eV; (−1/−2) at 2.29 eV.", "At a charge of −1, with two unpaired electrons and 57% of the atoms' spin on one Ru, it has 4 P at 2.32 Å, where Al had 4 P at 2.37 Å. At a charge of 0, with one unpaired electron and 53% of the atoms' spin on one Ru, it has 4 P at 2.30 Å, where Al had 4 P at 2.37 Å. At a charge of −2, with three unpaired electrons and 57% of the atoms' spin on one Ru, it has 4 P at 2.34 Å, where Al had 4 P at 2.37 Å. At a charge of +1, it has 4 P at 2.27 Å, where Al had 4 P at 2.37 Å.", "The defect's own relaxation in HSE06 gained 0.02 eV at +3, 0.01 eV at +2, 0.01 eV at +1, 0.01 eV at 0, 0.00 eV at −1, 0.00 eV at −2 and 0.01 eV at −3.", "At a charge of +1 the defect can capture an electron from the conduction-band bottom, which frees 1.26 eV. The atoms then move, by 2.0 amu^½ Å in mass-weighted distance, and give 0.22 eV to phonons, so the emission peaks at 1.04 eV. Of that relaxation, 0.05 eV is the correction for the cell's size, mostly for the ions' polarisation beyond it. The motion and its forces are only those within the cell. By the forces that set off that motion, the phonons' mean energy is 37 meV, and so the Huang–Rhys factor is 6.0. That makes the band 0.21 eV wide at half its height in the cold, and 0.27 eV at 300 K. The two states' parabolas cross 1.2 eV up, which is the classical barrier to capture without light. Any error in HSE06's gap passes into these energies. Stiff modes rule the phonons' mean energy, so the Huang–Rhys factor is a lower bound. This isn't the light of a transition within Ru's own d or f shells, which wasn't calculated. This hybrid's light, as it's calculated here, wasn't checked against measurement.", "Where Ru has a partly filled d or f shell, its levels are less sure, since its starting structures and spins come from semilocal functionals, and a hybrid too can misplace such a shell. That near the conduction-band bottom, and at so high a charge, (−1/−2) may not lie in the gap at all, given the error of the correction for the cell's size."], "on DD-RSH-CAM": ["Our DFT code then relaxed the perfect cell and nine of the defect's structures in DD-RSH-CAM, on the same lattice. The perfect cell's atoms moved by up to 0.01 Å, which gained 0.01 eV, and the defect's structures were given the same moves beforehand. The valence-band top and the gap of 2.46 eV are DD-RSH-CAM's by our DFT code for the crystal's own cell, whose atoms were relaxed likewise, but on a k-mesh and with its symmetry kept. That widened the gap by 0.01 eV. DD-RSH-CAM's share of exact exchange falls from 100% at short range to 13% at long range, which is the inverse of the crystal's electronic permittivity, and is half way between at 0.4 Å.", "At each structure's end our DFT code searched for a lower electronic state, with the net spin free. The atoms were held in that search, so it can miss a state that is lower only once they have moved. For the states that count it found none more than 0.03 eV lower.", "With r²SCAN, VASP also relaxed the states that are stable or nearly so in a larger supercell, of 96 atoms whose images lie 13.4 Å apart, and corrected them likewise. That changed their energies by −0.13 eV at +1, −0.10 eV at 0, −0.07 eV at −1 and −0.10 eV at −2. DD-RSH-CAM wasn't run in that cell, and its energies at those charges are given the same changes. Any other charge takes the change of the nearest one that was repeated.", "As the Fermi level rises through the gap, the defect's charge goes from +1 to 0, then −1, then −2. (+1/0) lies 1.10 eV above the valence-band top and 1.36 eV below the conduction-band bottom. (0/−1) lies 1.77 eV above the valence-band top and 0.69 eV below the conduction-band bottom. (−1/−2) lies 2.25 eV above the valence-band top and 0.21 eV below the conduction-band bottom.", "Counting from the valence-band top, the study from r²SCAN's energies, in HSE06's gap of 2.3 eV, has (+1/0) at 1.16 eV; (0/−1) at 1.83 eV; (−1/−2) at 2.29 eV. That puts (+1/0) 1.14 eV, (0/−1) 0.47 eV and (−1/−2) 0.02 eV below HSE06's conduction-band bottom.", "At a charge of −1, with two unpaired electrons and 65% of the atoms' spin on one Ru, it has 4 P at 2.33 Å, where Al had 4 P at 2.37 Å. At a charge of 0, with one unpaired electron and 61% of the atoms' spin on one Ru, it has 4 P at 2.30 Å, where Al had 4 P at 2.37 Å. At a charge of −2, with three unpaired electrons and 64% of the atoms' spin on one Ru, it has 4 P at 2.36 Å, where Al had 4 P at 2.37 Å. At a charge of +1, it has 4 P at 2.27 Å, where Al had 4 P at 2.37 Å.", "The defect's own relaxation in DD-RSH-CAM gained 0.02 eV at +3, 0.01 eV at +2, 0.01 eV at +1, 0.01 eV at 0, 0.01 eV at −1, 0.02 eV at −2 and 0.02 eV at −3.", "At a charge of +1 the defect can capture an electron from the conduction-band bottom, which frees 1.36 eV. The atoms then move, by 2.1 amu^½ Å in mass-weighted distance, and give 0.24 eV to phonons, so the emission peaks at 1.12 eV. Of that relaxation, 0.05 eV is the correction for the cell's size, mostly for the ions' polarisation beyond it. The motion and its forces are only those within the cell. By the forces that set off that motion, the phonons' mean energy is 37 meV, and so the Huang–Rhys factor is 6.6. That makes the band 0.22 eV wide at half its height in the cold, and 0.29 eV at 300 K. The two states' parabolas cross 1.3 eV up, which is the classical barrier to capture without light. Any error in DD-RSH-CAM's gap passes into these energies. Stiff modes rule the phonons' mean energy, so the Huang–Rhys factor is a lower bound. This isn't the light of a transition within Ru's own d or f shells, which wasn't calculated. This hybrid's light, as it's calculated here, wasn't checked against measurement.", "Where Ru has a partly filled d or f shell, its levels are less sure, since its starting structures and spins come from semilocal functionals, and a hybrid too can misplace such a shell. That near the conduction-band bottom, and at so high a charge, (−1/−2) may not lie in the gap at all, given the error of the correction for the cell's size."]}, "run_times": ["HSE06 single point, with a search for lower states, in our DFT code, 2 runs (48 atoms): 78 to 245 s each on 8 vCPUs (AMD EPYC, Intel Xeon).", "HSE06 relaxation, with a search for lower states, in our DFT code, 11 runs (48 atoms): 37 to 883 s each on 8 vCPUs (AMD EPYC, Intel Xeon).", "HSE06 band edges of the host in our DFT code, 2 runs (8 atoms): 6 to 11 s each on 16 vCPUs (AMD EPYC, Intel Xeon).", "HSE06 relaxation of the host's own cell in our DFT code (8 atoms): 13 s on 8 vCPUs (AMD EPYC).", "DD-RSH-CAM single point, with a search for lower states, in our DFT code, 2 runs (48 atoms): 105 to 385 s each on 8 vCPUs (AMD EPYC).", "DD-RSH-CAM relaxation, with a search for lower states, in our DFT code, 11 runs (48 atoms): 64 to 1,378 s each on 8 vCPUs (AMD EPYC, Intel Xeon).", "DD-RSH-CAM band edges of the host in our DFT code, 2 runs (8 atoms): 10 to 30 s each on 16 vCPUs (AMD EPYC, Intel Xeon).", "DD-RSH-CAM relaxation of the host's own cell in our DFT code (8 atoms): 17 s on 8 vCPUs (AMD EPYC).", "HSE06 single point of a reference in our DFT code, 2 runs (1 to 2 atoms): 7 to 35 s each on 8 vCPUs (AMD EPYC).", "r²SCAN single point, with a search for lower states, in our DFT code, 5 runs (48 atoms): 29 to 96 s each on 8 vCPUs (AMD EPYC, Intel Xeon).", "r²SCAN single point of a reference in our DFT code, 2 runs (1 to 2 atoms): 3 to 6 s each on 8 vCPUs (AMD EPYC).", "G₀W₀ of the host in our DFT code (8 atoms): 7 s on 16 vCPUs (AMD EPYC).", "G₀W₀ of a doped supercell in our DFT code (48 atoms): 33 s on 16 vCPUs (AMD EPYC)."]}